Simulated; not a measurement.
{"formula": "LiEuCo4P4", "space_group": "P4/mmm", "property": "plasma frequency and Fermi velocity", "method": {"name": "r²SCAN", "program": "The DFT code and BoltzTraP2 26.3.1", "known_error": "In our tests on 28 metals, its plasma frequencies missed the measured ones by 13% in the median and were mostly too high, most of all in the magnets Fe and FeSn, at 1.7 and 2.6 times the measured."}, "notes": ["BoltzTraP2 interpolated the bands from 355 irreducible k-points. The sums over the Fermi surface are at 300 K, without spin–orbit coupling. The plasma frequency is Drude's, unscreened. All electrons are taken to have one mean free path λ, which isn't calculated. Correlations that make electrons heavier are left out.", "These are the figures of the magnetic order that is given, and can change much with that order.", "The remaining notes are on the crystal's structure and ground state.", "r²SCAN puts Eu's filled 4f levels too high, which narrows the gap of a compound of divalent Eu or closes it, and its volume can be 5% too small. r²SCAN puts the magnetic metals Cr, Fe and Co too low in energy beside many of their compounds, so one that has been made can seem unstable, most of all where that element is among its competing phases.", "r²SCAN can give a metal moments that are too large, or that the real one lacks, and can choose the wrong order."], "values": {"plasma_frequency_eV": 3.58, "rms_fermi_velocity_1e5_m_per_s": 3.35, "resistivity_times_mean_free_path_1e-16_ohm_m2": 14.1, "lowest_plasma_frequency_eV": 3.05, "highest_plasma_frequency_eV": 3.81, "resistivity_times_mean_free_path_along_best_axis_1e-16_ohm_m2": 12.3, "resistivity_times_mean_free_path_along_worst_axis_1e-16_ohm_m2": 19.9, "spin_polarisation_of_current_percent": -9}, "structure": {"cell": {"a": 3.699, "c": 10.13}, "sites": [["Li", "1a", 0, 0, 0], ["Eu", "1d", 0.5, 0.5, 0.5], ["Co", "4i", 0, 0.5, 0.2239], ["P", "2g", 0, 0, 0.3399], ["P", "2h", 0.5, 0.5, 0.1107]], "relaxed_in": "r²SCAN", "starting_structure": "a guess, made by putting other elements into another crystal's structure, and relaxing or resizing it with learned potentials"}, "ground_state": {"method": "r²SCAN", "program": "dft", "energy_above_hull_meV_per_atom": 8, "magnetic_order": "ferromagnetic"}, "notes_on_the_results": {"notes": ["The plasma frequency is 3.81 eV in the ab plane and 3.05 along c, with a root mean square of 3.58.", "The resistivity times λ is 12.3 × 10⁻¹⁶ Ω m² in the ab plane and 19.9 along c, with a harmonic mean of 14.1.", "The mean plasma frequency is 2.42 eV for the majority spin and 2.64 eV for the minority spin, which add in squares. In these sums the two spins have 0.41 and 0.20 states per eV and atom, with root-mean-square velocities of 2.76 and 4.33 × 10⁵ m/s. With one relaxation time, the current's spin polarisation is 9%, in favour of the minority spin."]}, "run_times": {"this_property": ["r²SCAN single point with band energies, 5 runs (10 atoms, 1,024 k-points, spin-polarised): from 9 s (bands at 60 k-points) to 55 s (bands at 320 k-points) on 16 vCPUs, summing to 2.1 min.", "BoltzTraP2, band interpolation and Boltzmann transport, 3 runs (10 atoms): from 8 s (14 bands, 60 irreducible k-points) to 8 s (15 bands, 355 irreducible k-points) on 4 vCPUs (AMD EPYC), summing to 24 s.", "Together these used 35 vCPU-minutes."]}}